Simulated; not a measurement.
{"formula": "AgMnF4·4H2O", "space_group": "P2_1/m", "property": "Bader charges", "method": {"name": "r²SCAN+U+rVV10 (U = 1.7 eV on Mn), with Bader's analysis of the density", "program": "our DFT code", "known_error": "In our tests on over 100 crystals, our DFT code's and VASP's mean charges of an element differed by 0.01 e in the median, and by about 0.3 e at most, in perchlorates, where our DFT code's match a calculation with all the electrons."}, "notes": ["A Bader charge is not an oxidation state: in a salt it's usually smaller, and in an alloy it also counts how the atoms share the space.", "Our own script averages the atoms' charges, and gives any maximum of the density on a bond between two like atoms of a non-metal or metalloid to those atoms.", "The remaining notes are on the crystal's structure and ground state.", "In our tests on oxides, the gap in r²SCAN with a U missed measured ones by 0.5 eV on average, and was about as often too wide as too narrow.", "r²SCAN+U+rVV10 can choose the wrong magnetic order, or give one to a crystal that really has none."], "caution": "The crystal's structure or ground state is in some doubt; see the notes after the results.", "structure": {"cell": {"a": 6.555, "b": 7.114, "c": 7.459, "beta": 104.31}, "sites": [["Ag", "2e", 0.0441, 0.25, 0.0642], ["Mn", "2e", 0.2753, 0.25, 0.5427], ["O", "2e", 0.0456, 0.25, 0.6577], ["O", "2e", 0.5239, 0.25, 0.4492], ["O", "4f", 0.2373, 0.5184, 0.003], ["H", "4f", 0.0436, 0.6321, 0.3624], ["H", "4f", 0.2984, 0.4976, 0.8977], ["H", "4f", 0.3538, 0.5437, 0.11], ["H", "4f", 0.4532, 0.635, 0.6204], ["F", "4f", 0.1491, 0.0522, 0.3687], ["F", "4f", 0.4113, 0.0456, 0.72]], "relaxed_in": "r²SCAN+U+rVV10 (U = 1.7 eV on Mn)", "starting_structure": "a calculated one from the Materials Project"}, "values": {"mean_charges_e": {"Ag": 0.75, "Mn": 2.01, "O": -1.23, "H": 0.66, "F": -0.77}, "mean_basin_volumes_Å3": {"Ag": 20.1, "Mn": 7.6, "O": 16.4, "H": 1.5, "F": 14.9}}, "ground_state": {"method": "r²SCAN+U+rVV10", "program": "our DFT code", "energy_above_hull_meV_per_atom": 7, "magnetic_order": "ferromagnetic", "kind_of_order_is_decided_in_this_method": false}, "notes_on_the_results": {"notes": ["The basins leave out 2% of the cell, where the density is under 0.001 electrons per bohr³.", "The remaining notes are on the crystal's structure and ground state.", "The magnetic order is undecided, since the lowest states are too close to rank with confidence."]}, "run_times": {"this_property": ["Our DFT code, r²SCAN+U+rVV10 single point with Bader charges (36 atoms, 120 k-points, spin-polarised): 82 s on 16 vCPUs (Intel Xeon)."]}}